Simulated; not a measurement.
{"formula": "GaSi3C3N", "space_group": "Pm", "property": "electric field gradients and quadrupole couplings", "method": {"name": "r²SCAN", "program": "dft", "known_error": "In our tests on 74 crystals, 83 quadrupole couplings of various elements lay typically 10% from the measured ones, and within 25% four times in five, though small ones can be far off."}, "notes": ["The gradients are for atoms at rest. Vzz is the tensor's principal value of largest size. A coupling is the size of eQVzz/h, for the isotope's tabulated quadrupole moment Q (Stone, IAEA, INDC(NDS)-0833, 2021). A site's number counts its element's sites in the structure's order.", "The remaining notes are on the crystal's structure and ground state.", "The gap in r²SCAN is typically 20 to 30% too narrow, by our tests."], "caution": "Some of these results are doubtful; see the notes after them.", "values": {"sites": {"Ga": {"Vzz_1e21_V_per_m2": 7.99, "asymmetry": 0.9, "Vzz_axis": "along b", "isotope": "69Ga", "quadrupole_coupling_size_MHz": 33.0, "highest_NQR_line_MHz": 18.6}, "Si1": {"Vzz_1e21_V_per_m2": 0.68, "asymmetry": 0.32}, "Si2": {"Vzz_1e21_V_per_m2": 3.16, "asymmetry": 0.37}, "Si3": {"Vzz_1e21_V_per_m2": 2.79, "asymmetry": 0.63}, "C1": {"Vzz_1e21_V_per_m2": 0.38, "asymmetry": 0.15}, "C2": {"Vzz_1e21_V_per_m2": 0.35, "asymmetry": 0.14}, "C3": {"Vzz_1e21_V_per_m2": 0.21, "asymmetry": 0.97}, "N": {"Vzz_1e21_V_per_m2": 0.96, "asymmetry": 0.97, "isotope": "14N", "quadrupole_coupling_size_MHz": 0.476, "highest_NQR_line_MHz": 0.472}}}, "structure": {"cell": {"a": 5.072, "b": 3.092, "c": 5.364, "beta": 90.24}, "sites": [["Ga", "1a", 0, 0, 0], ["Si", "1a", 0.4933, 0, 0.6675], ["Si", "1b", 0.5005, 0.5, 0.1738], ["Si", "1b", 0.9893, 0.5, 0.5014], ["C", "1a", 0.3956, 0, 0.0061], ["C", "1a", 0.8629, 0, 0.652], ["C", "1b", 0.3637, 0.5, 0.5009], ["N", "1b", 0.8582, 0.5, 0.1903]], "relaxed_in": "r²SCAN", "starting_structure": "a calculated one from the Alexandria database"}, "ground_state": {"method": "r²SCAN", "program": "dft", "energy_above_hull_meV_per_atom": 43, "magnetic_order": "none"}, "notes_on_the_results": {"notes": ["By Löwdin's projections, Ga's p orbital along the axis of Vzz holds 0.44 electrons, and the two across it 0.54 each on average. These counts move charge from anions to cations, so they compare only between sites with like neighbours, and to about 0.03 electron. In our tests an imbalance of under 0.2 electron followed the gradient poorly.", "Where the asymmetry is near 1, Vzz's sign and axis say little."]}, "run_times": {"this_property": ["r²SCAN single point with electric field gradients (8 atoms, 450 k-points): 11 s on 4 vCPUs (AMD EPYC).", "r²SCAN single point (8 atoms, 450 k-points): 17 s on 4 vCPUs (AMD EPYC).", "Together these used 1.9 vCPU-minutes."]}}